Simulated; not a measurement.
{"formula": "Tl3Mn2Cl7", "space_group": "I4/mmm", "property": "refractive index and optical absorption", "method": {"name": "r²SCAN+U+rVV10 by independent particles, moved to HSE06's gap, without excitons, local fields, phonons or spin–orbit coupling", "program": "dft", "known_error": "We have no test on magnets, and in our tests on 54 other crystals with direct gaps over 1.2 eV, it missed the refractive index measured below the gap by 3% on average."}, "notes": ["In a magnet one shift for all transitions is crude, and those within an ion's own shell, which colour many such crystals, are missing. If p, d or f levels of Tl form a band edge, spin–orbit coupling mixes them, which can brighten a weak or forbidden transition, though not one that parity forbids, and can shrink the spread between polarisations.", "Spin–orbit coupling, which is left out, narrows the band gap by an estimated 0.29 eV, and may move the onsets by as much.", "The onsets share the error of HSE06's gap. In our tests on 44 magnetic insulators of 3d metals, HSE06 missed the measured gap, mostly an edge of absorption, by 0.7 eV on average, and was usually too wide.", "The remaining notes are on the crystal's structure and ground state.", "In our tests on five chlorides and bromides, the gap in r²SCAN with a U was up to 1.5 eV too narrow.", "With spin–orbit coupling a gap in r²SCAN+U+rVV10 is usually too narrow, so it needn't be nearer the real one than the gap without.", "r²SCAN+U+rVV10 can choose the wrong magnetic order, or give one to a crystal that really has none."], "caution": "Some of these results are doubtful; see the notes after them.", "values": {"refractive_index_at_long_wavelengths": 1.97, "electronic_permittivity": 3.88, "refractive_index_at_589_nm": 2.02, "refractive_index_at_589_nm_by_polarisation": {"across c": 2.01, "along c": 2.04}, "birefringence_at_long_wavelengths": 0.022, "birefringence_at_589_nm": 0.025, "abbe_number": 26, "onset_of_direct_absorption_at_1_per_μm_eV": 4.91, "onset_above_band_gap_eV": 0.24, "onset_of_direct_absorption_at_10_per_μm_eV": 5.29, "direct_absorption_at_589_nm_per_μm": 0, "efficiency_of_an_ideal_solar_cell_0.5_μm_thick_by_direct_absorption_percent": 0.0}, "structure": {"cell": {"a": 4.98, "c": 25.605}, "sites": [["Tl", "2a", 0, 0, 0], ["Tl", "4e", 0, 0, 0.182], ["Mn", "4e", 0, 0, 0.4006], ["Cl", "2b", 0, 0, 0.5], ["Cl", "4e", 0, 0, 0.3038], ["Cl", "8g", 0, 0.5, 0.0952]], "relaxed_in": "r²SCAN+U+rVV10 (U = 1.7 eV on Mn)", "starting_structure": "a calculated one from the Alexandria database"}, "ground_state": {"method": "r²SCAN+U+rVV10", "program": "dft", "energy_above_hull_meV_per_atom": 16, "magnetic_order": "antiferromagnetic"}, "notes_on_the_results": {"notes": ["Every transition is moved up by 0.70 eV, which makes the least direct gap 4.76 eV, as in HSE06. The band gap in HSE06 is 4.67 eV, and without phonons nothing is absorbed between the two.", "The transition across r²SCAN+U+rVV10's least direct gap is weak: its Kane energy 2|p|²/m is 0.19 eV, as a mean over polarisations (0.26 across c and 0.03 along c). Several states lie at each end, and the Kane energy is summed over those at one end. The first transition at that point whose mean Kane energy is 1 eV or more lies 0.47 eV higher.", "Some polarisation reaches 1 per μm at 4.88 eV, and at 5.00 eV all of them do, a spread of 0.12 eV. By axis, it is first reached at 4.98 eV across c and 4.90 eV along c.", "Up to 12 eV, the mean ε₂, smoothed by 0.1 eV, has a peak of 9.0 at 6.8 eV.", "The order of its spins splits polarisations that the given structure makes alike, so the spread of the onsets is unsure, and the birefringence may owe something to that order."]}, "run_times": {"this_property": ["HSE06 single point with band energies (24 atoms, 15 k-points, bands at 8 k-points, spin-polarised): 3.6 min on 16 vCPUs (Intel Xeon).", "r²SCAN+U+rVV10 single point with independent-particle optics (24 atoms, 64 k-points, 32-point k-mesh for the optics, 252 bands, k·p interpolation between the k-points, spin-polarised): 3.4 min on 16 vCPUs (Intel Xeon).", "r²SCAN+U+rVV10 single point with independent-particle optics (24 atoms, 64 k-points, 1 k-point for the optics, 77 empty bands, spin-polarised): 1.8 min on 16 vCPUs (Intel Xeon).", "Together these used 2.3 vCPU-hours."]}}